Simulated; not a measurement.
{"molecule": "Cu(N2)", "what": "The cross section and rate for the ionisation of (dinitrogen)copper by electrons, with its polarisability, in the gas", "formula": "CuN2", "ligands": {"N2": "dinitrogen"}, "about": "Each species is calculated as one molecule in vacuum, in its lowest form found. Molecules are chosen to fill series, and some have never been made.", "note": "Cu(N2) has its N2 only loosely held, 3.3 Å from Cu at the nearest, with no true bond.", "series": ["The ions of M(N2), in the gas", "The ions of CuL (L neutral), in the gas"], "method": {"structure": "The lowest form found of the neutral, a doublet, from starts that the learned potential OrbMol-v2 proposed. It was relaxed in ωB97X-D3(BJ), in PySCF.", "cross_section": "The binary-encounter-Bethe (BEB) model of Kim and Rudd (Phys. Rev. A 50, 3954), a formula with no fitted constant, on the binding and kinetic energies of Hartree–Fock orbitals from PySCF 2.15.1. Those are in def2-TZVP. The level with the largest share (99%) of the orbital that ωB97X-D3(BJ)'s ion lacks is moved to ωB97M-V's vertical ionisation energy, as is any that lies above that, and the others keep Hartree–Fock's energies, which are often too deep. The rates depend strongly on those levels, so they're rougher than the peak. It's the total over all the ions that a collision gives, but leaves out excitation followed by autoionisation. Orbitals of like energies are listed together. Atoms beyond Ne have that basis uncontracted, and SBKJC core potentials, after Huo and Kim (Chem. Phys. Lett. 319, 576). Ionisation from those cores is left out.", "on_G₀W₀'s_levels": "The same sum, on ωB97X-D3(BJ)'s orbitals in that basis, with their binding energies from PySCF's G₀W₀ (density-fitted, by analytic continuation), and with no level moved. Each estimates a band of the photoelectron spectrum, without spin–orbit coupling, though beyond about 20 eV a real band often breaks up into satellites. Levels that DFT puts deeper than 40 eV only keep DFT's energies, and are marked so. A level's make-up is Löwdin's, in the free atoms' orbitals. Each spin has levels of its own, which only roughly stand for the ion's multiplets.", "dipole_and_polarisability": "ωB97M-V without its VV10 term, in PySCF, with all electrons in x2c-TZVPPall and diffuse functions. The polarisability is the electronic part alone, from the dipole in small static fields."}, "checks_against_measurements": ["On 1 measured peak cross section of a transition metal's compound, BEB on Hartree–Fock's levels is off by 0.30 Å² (2.0%), but that is too few to judge. BEB on G₀W₀'s levels is off by 9.7%.", "The rates, and the cross sections away from the peak, aren't checked.", "On 23 measured first photoelectron bands of transition metals' compounds (mostly closed shells), G₀W₀ is off by a mean of 0.25 eV (2.6%) and at most 0.7 eV, which passes the limit of 5% that was set beforehand. Their deeper levels aren't checked.", "On 16 measured polarisabilities (of hydrides, halides, three metallocenes and OsO4), ωB97M-V is off by a mean of 0.31 Å³ (3.6%), which passes the limit of 6% that was set beforehand, as do its trends. It had no case like this one, so this counts as unchecked."], "vertical_ionisation_energy_eV": {"ωB97M-V": 7.57, "PBE0-D3(BJ)": 7.86, "r²SCAN-D4": 8.14, "B2GP-PLYP-D3(BJ)": 7.71, "CCSD(T)": 7.6}, "Hartree–Fock_orbitals_[binding_eV,kinetic_eV,electrons]": [[6.6, 9.1, 1, "moved to the ionisation energy"], [13.1, 253.7, 10], [16.9, 44.3, 4], [17.4, 55.1, 2], [21.3, 62.4, 2], [40.3, 69.9, 2], [91.5, 137.0, 6], [140.1, 72.0, 2], [426.8, 602.1, 4]], "BEB_cross_section_Å²": {"8 eV": 0.104, "10 eV": 0.59, "12 eV": 0.991, "15 eV": 1.56, "20 eV": 2.59, "30 eV": 4.29, "50 eV": 5.73, "70 eV": 6.18, "100 eV": 6.24, "200 eV": 5.53, "500 eV": 3.74, "1000 eV": 2.45}, "its_peak": {"eV": 88, "Å²": 6.26}, "BEB_rate_coefficient_for_Maxwellian_electrons_m³_per_s": {"kT = 2 eV": {"value": 5.6e-16, "with_the_methods'_highest_and_lowest_ionisation_energies": [3.8e-16, 5.6e-16]}, "kT = 3 eV": {"value": 2.8e-15, "with_the_methods'_highest_and_lowest_ionisation_energies": [2.1e-15, 2.8e-15]}, "kT = 5 eV": {"value": 1.2e-14, "with_the_methods'_highest_and_lowest_ionisation_energies": [1e-14, 1.2e-14]}, "kT = 10 eV": {"value": 4.8e-14, "with_the_methods'_highest_and_lowest_ionisation_energies": [4.4e-14, 4.8e-14]}}, "on_G₀W₀'s_levels": {"G₀W₀_levels_[binding_eV,kinetic_eV,electrons,make-up]": [[7.4, 11.5, 1, "94% Cu 4s"], [9.8, 254.9, 10, "100% Cu 3d"], [15.7, 55.2, 2, "63% N 2p, 31% N 2s"], [16.9, 46.5, 4, "97% N 2p"], [19.1, 63.9, 2, "56% N 2s, 44% N 2p"], [34.8, 71.1, 2, "68% N 2s, 29% N 2p"], [77.8, 136.8, 6, "100% Cu 3p", "DFT's"], [121.6, 71.8, 2, "100% Cu 3s", "DFT's"], [395.0, 601.3, 4, "100% N 1s", "DFT's"]], "BEB_cross_section_Å²": {"8 eV": 0.129, "10 eV": 0.616, "12 eV": 1.28, "15 eV": 2.09, "20 eV": 3.39, "30 eV": 5.34, "50 eV": 7.01, "70 eV": 7.53, "100 eV": 7.62, "200 eV": 6.78, "500 eV": 4.62, "1000 eV": 3.03}, "its_peak": {"eV": 91, "Å²": 7.64}, "BEB_rate_coefficient_for_Maxwellian_electrons_m³_per_s": {"kT = 2 eV": 6.9e-16, "kT = 3 eV": 3.5e-15, "kT = 5 eV": 1.5e-14, "kT = 10 eV": 6.1e-14}, "agreement": "Its first level, at 7.44 eV, is 2% below ωB97M-V's vertical ionisation energy. Its peak is 22% above that on Hartree–Fock's levels, and its rate at kT = 3 eV is 26% above theirs."}, "in_ωB97M-V": {"dipole_moment_D": 0.27, "mean_polarisability_Å³": 9.1}, "atoms_in_ωB97X-D3(BJ)_Å": "Cu 0.000 0.000 0.000; N 0.087 -2.482 2.211; N 1.008 -2.618 2.780", "run_times": ["ωB97X-D3(BJ) relaxations of a neutral species, with its vibrations, and its single points in four functionals and with spin–orbit coupling, and its ions at that structure, its Hartree–Fock orbitals and its dipole in small fields, in PySCF (3 atoms): 299 s on 4 vCPUs (AMD EPYC).", "ωB97X-D3(BJ) single points of a neutral and its cation, with the neutral's Hartree–Fock orbitals and G0W0 levels, in PySCF (3 atoms): 21 s on 4 vCPUs (Intel Xeon)."]}